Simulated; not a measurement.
{"formula": "YAu2In", "space_group": "P6_3/mmc", "property": "relaxed structure and formation energy", "method": {"name": "r²SCAN", "program": "our DFT code", "known_error": "On alloys and other crystals with few anions or none in our tests, it missed measured formation enthalpies by 0.05 eV per atom and volumes by 1.5% on average. Its competing phases and elements may have used any of our builds. Put on one zero, their energies agreed within 0.13 meV per atom in nine of ten, but about one magnetic run in fifty ended in another state."}, "notes": ["A learned potential took the relaxation's first steps, and DFT finished it. No distortion of lower symmetry was looked for, except any that an order of spins or orbitals brings, so the crystal may be unstable against one.", "The values with spin–orbit coupling rest on a further run, with no atom moved. All the others leave it out. In our tests on six compounds, our DFT code and VASP differed by 0.01 eV per atom on average in the coupling's effect on the formation energy.", "The hull is built from a list of measured and predicted phases of these elements, in the same method. Most of those were relaxed by a learned potential and then loosely by DFT, which in a few left the potential's cell as it was.", "In our tests the cohesive energies of 22 transition metals missed by 0.4 eV per atom on average, and a compound carries its elements' errors in proportion.", "The states at the Fermi level are averaged over about 0.1 eV.", "The formation energy is relative to hcp Y (ferromagnetic in r²SCAN, unlike the real metal; the moments lower that metal by about 40 meV per Y atom), fcc Au and tetragonal In."], "structure": {"cell": {"a": 4.718, "c": 9.012}, "sites": [["Y", "2c", "1/3", "2/3", 0.25], ["Au", "4f", "1/3", "2/3", 0.5921], ["In", "2a", 0, 0, 0]], "relaxed_in": "r²SCAN", "before_relaxation": {"source": "a calculated one from the Open Quantum Materials Database", "space_group": "P6_3/mmc", "cell": {"a": 4.777, "c": 9.035}, "sites": [["Y", "2c", "1/3", "2/3", 0.25], ["Au", "4f", "1/3", "2/3", 0.5924], ["In", "2a", 0, 0, 0]]}}, "values": {"formation_energy_eV_per_atom": -0.771, "energy_above_hull_meV_per_atom": 0, "cohesive_energy_eV_per_atom": 4.11, "band_gap_eV": 0.0, "states_at_fermi_level_per_eV_per_atom": 0.46, "unenhanced_sommerfeld_coefficient_mJ_per_K2_per_mol_of_atoms": 1.1, "density_g_per_cm3": 11.42, "volume_Å3_per_atom": 21.72, "magnetic_order": "none", "formation_energy_with_spin_orbit_eV_per_atom": -0.792, "band_gap_with_spin_orbit_eV": 0.0, "states_at_fermi_level_with_spin_orbit_per_eV_per_atom": 0.46, "dimensions_of_bonding": 3, "is_polar": false, "nearest_neighbours_Å": {"Au–Au": 2.85, "Au–In": 2.85, "Y–Au": 3.07}, "neighbours": {"Y": "8 Au (6 at 3.07 and 2 at 3.08 Å) and 6 In at 3.53 Å", "Au": "4 Au (1 at 2.85 and 3 at 3.19 Å), 3 In at 2.85 Å and 4 Y (3 at 3.07 and 1 at 3.08 Å)", "In": "6 Au at 2.85 Å and 6 Y at 3.53 Å"}, "lowest_mixture_of_other_formulas": [{"formula": "Y4Au10In3", "space_group": "Cmce", "share_of_atoms": 0.654, "formation_energy_eV_per_atom": -0.759, "structure_is_by_analogy": true}, {"formula": "YAuIn", "space_group": "P-62m", "share_of_atoms": 0.288, "formation_energy_eV_per_atom": -0.868, "structure_is_from": "the Materials Project"}, {"formula": "AuIn2", "space_group": "Fm-3m", "share_of_atoms": 0.058, "formation_energy_eV_per_atom": -0.312, "structure_is_from": "the Materials Project"}], "energy_above_that_mixture_meV_per_atom": -7}, "measured": ["Measured on YInAu2 (Fm-3m): volume 20.58 Å³/atom (diffraction).", "Measured on YInAu2 (Fm-3m): volume 20.47 Å³/atom (diffraction)."], "notes_on_the_results": {"notes": ["Another structure of this formula, a measured one (COD 1510435) in space group Fm-3m, lies 3 meV per atom below the crystal, which counts as a tie, and its volume is about 4% smaller.", "The relaxed crystal is itself among the listed phases, one from Alexandria.", "No lower state came from starting with parallel or opposed spins."]}, "run_times": {"relaxation_and_ground_state": ["The learned potential PET-MAD, first guess at the structure, which DFT may not use (8 atoms): 10 s on 4 vCPUs (AMD EPYC).", "Our DFT code, r²SCAN single point, 7 runs (8 atoms): from 10 s (256 k-points, light settings) to 23 s (256 k-points, spin-polarised, light settings) on 4 vCPUs (Intel Xeon), summing to 2.1 min.", "Our DFT code, r²SCAN single point, 3 runs (16 atoms, 128 k-points, spin-polarised, light settings): 10 to 21 s each on 16 vCPUs, summing to 45 s.", "Our DFT code, r²SCAN relaxation (8 atoms, 256 k-points, 5 steps): 15 s on 4 vCPUs (Intel Xeon).", "Our DFT code, r²SCAN relaxation (8 atoms, 726 k-points, 4 steps): 8 s on 16 vCPUs (AMD EPYC).", "Our DFT code, r²SCAN single point with band energies (8 atoms, 405 k-points, bands at 128 k-points): 24 s on 4 vCPUs (Intel Xeon).", "Our DFT code, r²SCAN single point with density of states (8 atoms, 144 k-points, 1,152-point k-mesh for the density of states): 20 s on 4 vCPUs (Intel Xeon).", "Our DFT code, r²SCAN+SOC single point with density of states (8 atoms, 144 k-points, 1,152-point k-mesh for the density of states): 28 s on 16 vCPUs (Intel Xeon).", "Together these used 35 vCPU-minutes."]}}